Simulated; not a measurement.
{"formula": "BaLaCuS3", "space_group": "Pnma", "property": "band gap", "method": {"name": "HSE06, without phonons or spin–orbit coupling, but for the values that name the coupling", "program": "dft", "known_error": "In our tests on 80 compounds of Cu or Ag, HSE06 missed the measured gap by 0.35 eV on average, and was usually too narrow."}, "values": {"band_gap_eV": 1.92, "gap_type": "direct", "valence_top_at": "Γ", "conduction_bottom_at": "Γ", "least_direct_gap_eV": 1.92, "band_gap_with_spin_orbit_eV": 1.91}, "structure": {"cell": {"a": 11.365, "b": 4.244, "c": 11.833}, "sites": [["Ba", "4c", 0.183, 0.25, 0.0086], ["La", "4c", 0.011, 0.25, 0.6814], ["Cu", "4c", 0.2533, 0.25, 0.2918], ["S", "4c", 0.1124, 0.25, 0.4402], ["S", "4c", 0.2747, 0.25, 0.7055], ["S", "4c", 0.4483, 0.25, 0.3497]], "relaxed_in": "r²SCAN", "starting_structure": "a calculated one from the Materials Project"}, "ground_state": {"method": "r²SCAN", "program": "dft", "energy_above_hull_meV_per_atom": 0, "band_gap_eV": 1.28, "magnetic_order": "none"}, "notes_on_the_results": {"notes": ["The gap with spin–orbit coupling is HSE06's, less the 0.01 eV that the coupling takes from the gap in r²SCAN on this structure."]}, "run_times": {"this_property": ["HSE06 single point (24 atoms, 32 k-points): 36 s on 32 vCPUs (AMD EPYC).", "r²SCAN+SOC single point with band energies (24 atoms, 20 k-points, with a search for the band edges over many further k-points): 43 s on 16 vCPUs (AMD EPYC).", "Together these used 31 vCPU-minutes.", "Of these, the runs added for a study of the band edges with spin–orbit coupling (methods run: r²SCAN+SOC) used 11 vCPU-minutes.", "A calculation may also rest on runs that weren't added for it."]}}